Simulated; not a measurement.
{"formula": "AlAs", "space_group": "F-43m", "property": "an insulator's quasiparticle gap, with spin–orbit coupling", "method": {"name": "G₀W₀ with spin–orbit coupling, starting from the crystal as relaxed in r²SCAN", "program": "dft", "run_in": "G₀W₀ with spin–orbit coupling", "as_run": ["G₀W₀ from r²SCAN, by the DFT code, on the structure that r²SCAN relaxed in the DFT code, with the screening's full dependence on frequency and without phonons. Each band edge is then moved as spin–orbit coupling moves it in r²SCAN."], "by_quantity": ["band gap, least direct gap: G₀W₀ from r²SCAN, plus r²SCAN's shift by spin–orbit coupling"], "in_general": "One step of many-body perturbation theory corrects the band edges, usually r²SCAN's. With elements beyond Ni, each then moves as spin–orbit coupling moves it in r²SCAN. Excitons and phonons are left out. On 23 heavy-atom crystals it missed measured gaps by 0.2 eV on average and 0.9 at worst, mostly too wide. Beyond those, CsF's was 0.8 too narrow. Copper's filled d levels make gaps about 1 eV too narrow, probably partly because our basis is incomplete. The DFT code calculates the quasiparticle levels, and r²SCAN's with and without the coupling. Our own scripts extrapolate the first in plane waves and k-points, interpolate them onto the crystal's denser bands, and add the coupling's effect.", "caveats": ["No parameter was fitted to measurement, but r²SCAN is G₀W₀'s usual start here because it came nearest to measured gaps in tests, which may have included this crystal."]}, "notes": ["G₀W₀ from r²SCAN, by the DFT code, on the structure that r²SCAN relaxed in the DFT code, with the screening's full dependence on frequency and without phonons. Each band edge is then moved as spin–orbit coupling moves it in r²SCAN."], "structure": {"cell": {"a": 5.678}, "sites": [["Al", "4a", 0, 0, 0], ["As", "4c", 0.25, 0.25, 0.25]], "relaxed_in": "r²SCAN", "starting_structure": "a measured one from the Crystallography Open Database"}, "values": {"band_gap_by_G₀W₀_plus_r²SCAN's_shift_by_spin–orbit_coupling_in_eV": 2.36, "least_direct_gap_by_G₀W₀_plus_r²SCAN's_shift_by_spin–orbit_coupling_in_eV": 3.1, "excess_of_the_least_direct_gap_over_the_band_gap_by_G₀W₀_plus_r²SCAN's_shift_by_spin–orbit_coupling_in_eV": 0.74}, "notes_on_the_results": {"notes": ["Band gap in G₀W₀, with spin–orbit coupling: 2.36 eV, indirect, from Γ to X. The least direct gap is 3.10 eV, at Γ. Without the coupling the band gap is 2.45 eV. The steps and the error that follow are of that gap.", "In r²SCAN, G₀W₀'s two edge states lie 1.81 eV apart. With bare exact exchange in place of r²SCAN's exchange and correlation they would lie 6.9 eV apart, so screening takes back 4.4 eV. The quasiparticles' weights Z are 0.78 at the top and 0.80 at the bottom.", "Convergence: 512 k-points, with the screening and the empty bands cut off at 100 eV, give an unconverged 2.22 eV. Extrapolating the mesh, from 128 and 512 points, changes that by +0.01 eV. Extrapolating the basis, by runs with harder PAW files and cutoffs of up to 600 eV on a coarser mesh, changes it by +0.23 eV. The numerical error is about ±0.05 eV, mostly from the basis."], "on_the_method": {"caveats": ["The numerical error is about ±0.05 eV, mostly from the basis."], "uncertainty_of_the_calculation": {"band gap": "0.05 eV"}}}, "run_times": {"this_calculation": ["G₀W₀@r²SCAN quasiparticle energies with their ground state, 7 runs (2 atoms): from 2 s (2×2×2 k-mesh, 113 bands, 100 eV screening cutoff) to 2.2 min (8×8×8 k-mesh, 113 bands, 100 eV screening cutoff) on 4 vCPUs (Intel Xeon), summing to 5.6 min.", "r²SCAN single point with band energies, 2 runs (2 atoms, 6×6×6 k-mesh): 1 s (bands at 9 k-points) and 2 s (bands at 16 k-points) on 4 vCPUs (Intel Xeon).", "r²SCAN+SOC single point with band energies (2 atoms, 6×6×6 k-mesh, with a search for the band edges over many further k-points): 5 s on 4 vCPUs (Intel Xeon).", "Together these used 23 vCPU-minutes."]}}